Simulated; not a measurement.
{"formula": "ScHf2Zr", "space_group": "Imm2", "property": "relaxed structure and formation energy", "method": {"name": "r²SCAN", "program": "dft", "known_error": "On alloys and other crystals with few anions or none in our tests, it missed measured formation enthalpies by 0.05 eV per atom and volumes by 1.5% on average. Its competing phases and elements may have used any of our builds. Put on one zero, their energies agreed within 0.13 meV per atom in nine of ten, but about one magnetic run in fifty ended in another state."}, "notes": ["A learned potential took the relaxation's first steps, and DFT finished it. No distortion of lower symmetry was looked for, except any that an order of spins or orbitals brings, so the crystal may be unstable against one.", "The values with spin–orbit coupling rest on a further run, with no atom moved. All the others leave it out.", "The hull is built from a list of measured and predicted phases of these elements, in the same method. Most of those were relaxed by a learned potential and then loosely by DFT, which in a few left the potential's cell as it was.", "In our tests the cohesive energies of 22 transition metals missed by 0.4 eV per atom on average, and a compound carries its elements' errors in proportion.", "The states at the Fermi level are averaged over about 0.1 eV.", "The formation energy is relative to hcp Sc (ferromagnetic in r²SCAN, unlike the real metal; the moments lower that metal by about 40 meV per Sc atom), hcp Hf and ω-Zr (lower in r²SCAN than its usual form).", "Our list of phases has no other structure of this formula, so none was compared."], "structure": {"cell": {"a": 3.231, "b": 10.14, "c": 5.607}, "sites": [["Sc", "2a", 0, 0, 0], ["Hf", "4d", 0, 0.2506, 0.3294], ["Zr", "2b", 0, 0.5, 0.9953]], "relaxed_in": "r²SCAN", "before_relaxation": {"source": "a calculated one from the Alexandria database", "space_group": "Imm2", "cell": {"a": 3.223, "b": 10.158, "c": 5.594}, "sites": [["Sc", "2a", 0, 0, 0], ["Hf", "4d", 0, 0.2503, 0.3295], ["Zr", "2b", 0, 0.5, 0.9966]]}}, "values": {"formation_energy_eV_per_atom": 0.003, "energy_above_hull_meV_per_atom": 17, "cohesive_energy_eV_per_atom": 5.61, "band_gap_eV": 0.0, "states_at_fermi_level_per_eV_per_atom": 0.64, "unenhanced_sommerfeld_coefficient_mJ_per_K2_per_mol_of_atoms": 1.5, "density_g_per_cm3": 8.92, "volume_Å3_per_atom": 22.96, "magnetic_order": "none", "formation_energy_with_spin_orbit_eV_per_atom": -0.001, "band_gap_with_spin_orbit_eV": 0.0, "states_at_fermi_level_with_spin_orbit_per_eV_per_atom": 0.63, "dimensions_of_bonding": 3, "is_polar": true, "nearest_neighbours_Å": {"Sc–Hf": 3.14, "Hf–Zr": 3.15}, "neighbours": {"Sc": "6 Hf (2 at 3.14 and 4 at 3.15 Å), 4 Zr (2 at 3.21 and 2 at 3.26 Å) and 2 Sc at 3.23 Å [anticuboctahedron]", "Hf": "3 Sc (1 at 3.14 and 2 at 3.15 Å), 3 Zr at 3.15 Å and 6 Hf (2 at 3.23 and 4 at 3.24 Å) [anticuboctahedron]", "Zr": "6 Hf at 3.15 Å, 4 Sc (2 at 3.21 and 2 at 3.26 Å) and 2 Zr at 3.23 Å [anticuboctahedron]"}, "lowest_mixture_of_other_formulas": [{"formula": "ScHf5", "space_group": "P-62m", "share_of_atoms": 0.45, "formation_energy_eV_per_atom": -0.006, "structure_is_from": "the Materials Project"}, {"formula": "HfZr2", "space_group": "P6/mmm", "share_of_atoms": 0.375, "formation_energy_eV_per_atom": -0.03, "structure_is_from": "OQMD"}, {"formula": "Sc", "share_of_atoms": 0.175}], "energy_above_that_mixture_meV_per_atom": 17}, "notes_on_the_results": {"notes": ["No lower state came from starting with parallel or opposed spins."]}, "run_times": {"relaxation_and_ground_state": ["The learned potential PET-MAD, first guess at the structure, which DFT may not use (4 atoms): 12 s on 4 vCPUs (Intel Xeon).", "r²SCAN single point, 8 runs: from 8 s (4 atoms, 400 k-points, light settings) to 27 s (8 atoms, 216 k-points, spin-polarised, light settings) on 4 vCPUs (AMD EPYC), summing to 1.8 min.", "r²SCAN single point, 3 runs (8 atoms, spin-polarised, light settings): from 18 s (216 k-points) to 19 s (200 k-points) on 16 vCPUs (AMD EPYC), summing to 55 s.", "r²SCAN relaxation (4 atoms, 432 k-points, 5 steps): 19 s on 4 vCPUs (AMD EPYC).", "r²SCAN relaxation (4 atoms, 2,304 k-points, 5 steps): 28 s on 16 vCPUs (AMD EPYC).", "r²SCAN single point with band energies (4 atoms, 480 k-points, bands at 372 k-points): 28 s on 4 vCPUs (AMD EPYC).", "r²SCAN single point with density of states (4 atoms, 1,800 k-points): 32 s on 4 vCPUs (AMD EPYC).", "r²SCAN+SOC single point with density of states (4 atoms, 1,800 k-points): 41 s on 16 vCPUs (AMD EPYC).", "Together these used 46 vCPU-minutes."]}}